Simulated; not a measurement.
{"formula": "Sr2GdRuO6", "space_group": "I4/m", "property": "electric field gradients and quadrupole couplings", "method": {"name": "r²SCAN", "program": "dft", "known_error": "In our tests on 74 crystals, none a known magnet or with a U, 83 quadrupole couplings lay typically 10% from the measured ones, but small ones can be far off, and in four salts with nearly degenerate d orbitals Fe's Mössbauer splittings were mostly 1.6 to 3 times too large."}, "notes": ["The gradients are for atoms at rest. Vzz is the tensor's principal value of largest size. A coupling is the size of eQVzz/h, for the isotope's tabulated quadrupole moment Q (Stone, IAEA, INDC(NDS)-0833, 2021). A site's number counts its element's sites in the structure's order.", "Spin–orbit coupling is left out, which can move the gradients at and beside Gd. In our tests it moved some heavy elements' by next to nothing, and Bi's in Bi₂Se₃ by over half.", "The gradient at Gd is less sure than the known error says: in our tests on three metals, Gd's was 0.4 to 1.6 times the measured one.", "The gradients are those of the magnetic state, whose order, uneven filling of the orbitals or slight distortion can give a site a gradient or an asymmetry that the structure's symmetry forbids. Where it makes a site's atoms differ, the largest is given. An NQR line leaves out the hyperfine field of that order, which would split it.", "The remaining notes are on the crystal's structure and ground state.", "A real form can lie above another if it is made at high pressure or temperature. DFT can also misrank two forms, as r²SCAN puts rutile above anatase, and hcp Co above bcc.", "r²SCAN can choose the wrong magnetic order, or give one to a crystal that really has none."], "caution": "The crystal's structure or ground state is in some doubt; see the notes after the results.", "values": {"sites": {"Sr": {"Vzz_1e21_V_per_m2": -7.19, "asymmetry": 0.0, "isotope": "87Sr", "quadrupole_coupling_size_MHz": 53.1, "highest_NQR_line_MHz": 8.84}, "Gd": {"Vzz_1e21_V_per_m2": -0.42, "asymmetry": 0.0, "isotope": "155Gd", "quadrupole_coupling_size_MHz": 13.0, "highest_NQR_line_MHz": 6.51}, "Ru": {"Vzz_1e21_V_per_m2": 1.51, "asymmetry": 0.0, "isotope": "101Ru", "quadrupole_coupling_size_MHz": 16.8, "highest_NQR_line_MHz": 5.03}, "O1": {"Vzz_1e21_V_per_m2": 4.37, "asymmetry": 0.0, "Vzz_axis": "along c (towards a neighbouring Ru)", "isotope": "17O", "quadrupole_coupling_size_MHz": 2.71, "highest_NQR_line_MHz": 0.812}, "O2": {"Vzz_1e21_V_per_m2": 5.35, "asymmetry": 0.33, "Vzz_axis": "at right angles to c (towards a neighbouring Ru)", "isotope": "17O", "quadrupole_coupling_size_MHz": 3.31, "highest_NQR_line_MHz": 0.972}}}, "structure": {"cell": {"a": 5.773, "c": 8.365}, "sites": [["Sr", "4d", 0, 0.5, 0.25], ["Gd", "2a", 0, 0, 0], ["Ru", "2b", 0, 0, 0.5], ["O", "4e", 0, 0, 0.2665], ["O", "8h", 0.2095, 0.3278, 0]], "relaxed_in": "r²SCAN", "starting_structure": "a calculated one from the Materials Project"}, "ground_state": {"method": "r²SCAN", "program": "dft", "energy_above_hull_meV_per_atom": 12, "magnetic_order": "antiferromagnetic"}, "notes_on_the_results": {"notes": ["By Löwdin's projections, O1's p orbital along the axis of Vzz holds 1.55 electrons, and the two across it 1.70 each on average; O2's p orbital along the axis of Vzz holds 1.55 electrons, and the two across it 1.70 each on average. These counts move charge from anions to cations, so they compare only between sites with like neighbours, and to about 0.03 electron. In our tests an imbalance of under 0.2 electron followed the gradient poorly.", "The remaining notes are on the crystal's structure and ground state.", "The crystal lies 12 meV per atom above another structure of this formula, one from the Materials Project in space group P2_1/c.", "Without a U, the gap in r²SCAN of a compound with moments on an open d shell can be several times too narrow.", "The ground state leaves out spin–orbit coupling, which is strong on Ru, and can change or remove the moments, and with them the order and any gap."]}, "run_times": {"this_property": ["r²SCAN single point with electric field gradients (20 atoms, 150 k-points, spin-polarised): 35 s on 16 vCPUs (AMD EPYC).", "r²SCAN single point (20 atoms, 150 k-points, spin-polarised): 40 s on 16 vCPUs (AMD EPYC).", "Together these used 20 vCPU-minutes."]}}